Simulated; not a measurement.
{"formula": "Na14Mn2O9", "space_group": "P-3", "property": "band gap and magnetic moments under pressure", "method": {"name": "r²SCAN+U (U = 1.7 eV on Mn), from cells of slightly less and more volume with the shape and atoms relaxed, at 0 K", "program": "dft", "known_error": "In our tests of r²SCAN on nine mostly stiff crystals without moments, the gap's dE/d ln V was on average 1.0 eV from the measured one and its dE/dP 7 meV per GPa, though a soft crystal's error per GPa can be many times that, and those tests say nothing of a magnet's slopes."}, "notes": ["The remaining notes are on the crystal's structure and ground state.", "In our tests on oxides of divalent Mn or Ni, the gap in r²SCAN with a U was mostly too narrow, by up to 1.8 eV.", "r²SCAN+U can choose the wrong magnetic order, or give one to a crystal that really has none."], "structure": {"cell": {"a": 6.625, "c": 9.287}, "sites": [["Na", "2c", 0, 0, 0.2522], ["Na", "6g", 0.0398, 0.36, 0.0912], ["Na", "6g", 0.0663, 0.6901, 0.4088], ["Mn", "2d", "1/3", "2/3", 0.7379], ["O", "1a", 0, 0, 0], ["O", "2d", "1/3", "2/3", 0.9615], ["O", "6g", 0.0525, 0.6953, 0.6625]], "relaxed_in": "r²SCAN+U (U = 1.7 eV on Mn)", "starting_structure": "a measured one from the Crystallography Open Database"}, "values": {"gap_slope_with_pressure_meV_per_GPa": 24.4, "gap_slope_with_log_volume_eV": -1.4, "least_direct_gap_slope_with_log_volume_eV": -1.44, "log_moment_slope_with_log_volume": 0.01, "hydrostatic_bulk_modulus_GPa": 57.6}, "ground_state": {"method": "r²SCAN+U", "program": "dft", "energy_above_hull_meV_per_atom": 0, "band_gap_eV": 1.15, "magnetic_order": "ferromagnetic"}, "notes_on_the_results": {"notes": ["With 2% less and more volume (steps of 0.02 in ln V), and the shape and atoms relaxed, in the same magnetic order, the pressure changes by +1.20 and −1.10 GPa, which is a bulk modulus of 57.6 GPa. Each 1% of volume changes a by 0.33% and c by 0.34%.", "The r²SCAN+U gap changes by +28 meV when squeezed and by −28 meV when stretched, so dE/d ln V is −1.40 eV and dE/dP is 24.4 meV per GPa.", "The least direct gap changes by +29 meV when squeezed and by −29 meV when stretched, so its dE/d ln V is −1.44 eV and its dE/dP is 25.0 meV per GPa.", "The integral of the spin density's size, which is 0.40 μB per atom, changes by −0.02% when squeezed and by +0.02% when stretched, so d ln m/d ln V is 0.01. The net moment doesn't change."]}, "run_times": {"this_property": ["r²SCAN+U relaxation in a fixed cell, 5 runs (25 atoms, 150 k-points, spin-polarised): from 20 s (1 step) to 43 s (4 steps) on 16 vCPUs (AMD EPYC), summing to 2.6 min.", "r²SCAN+U single point with band energies, 3 runs (25 atoms, 150 k-points, spin-polarised): from 21 s (bands at 22 k-points) to 23 s (bands at 18 k-points) on 16 vCPUs (AMD EPYC), summing to 67 s.", "Together these used 59 vCPU-minutes."]}}